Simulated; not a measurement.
{"formula": "Au4SnBi2Sb", "space_group": "I4/mmm", "property": "Mössbauer parameters", "of": {"nucleus": "119Sn"}, "method": {"name": "r²SCAN+rVV10", "program": "dft", "known_error": "In our tests its isomer shifts missed 27 measured ones by 0.12 mm/s on average, and its splittings were typically a quarter off, and too large for tin(II)."}, "notes": ["The parameters are for atoms at rest. Velocities are for the γ ray of 23.87 keV. The splitting has the sign of eQVzz, for the excited level's tabulated quadrupole moment Q of −132 mb (Stone, IAEA, INDC(NDS)-0833, 2021).", "The isomer shift is against CaSnO₃ or SnO₂, from the density at the nucleus by a straight line that is fitted to the measured shifts of 27 sites. How well it ranks similar crystals hasn't been tested.", "Spin–orbit coupling is left out, which can move the gradients at and beside Au, Sn, Bi and Sb. In our tests it moved some heavy elements' by next to nothing, and Bi's in Bi₂Se₃ by over half."], "structure": {"cell": {"a": 5.765, "c": 11.529}, "sites": [["Au", "4c", 0, 0.5, 0], ["Au", "4e", 0, 0, 0.2476], ["Sn", "2a", 0, 0, 0], ["Bi", "4d", 0, 0.5, 0.25], ["Sb", "2b", 0, 0, 0.5]], "relaxed_in": "r²SCAN+rVV10", "starting_structure": "a calculated one from the Alexandria database"}, "values": {"sites": {"Sn": {"isomer_shift_mm_per_s": 2.51, "quadrupole_splitting_mm_per_s": 0.32, "Vzz_1e21_V_per_m2": -3.91, "asymmetry": 0.0, "Vzz_axis": "along c (towards a neighbouring Au)"}}}, "ground_state": {"method": "r²SCAN+rVV10", "program": "dft", "energy_above_hull_meV_per_atom": 46, "magnetic_order": "none"}, "notes_on_the_results": {"notes": ["At Sn, a coarser mesh of k-points changes the quadrupole splitting by 0.03 mm/s.", "By Löwdin's projections, Sn's valence shell holds 1.78 s and 2.56 p electrons, of which the p orbital along the axis of Vzz holds 0.88 electrons, and the two across it 0.84 each on average. These counts move charge from anions to cations, so they compare only between sites with like neighbours, and to about 0.03 electron. In our tests an imbalance of under 0.2 electron followed the gradient poorly. In a few test crystals an s electron was worth about +3.6 mm/s of shift, and a p electron −0.4.", "The remaining notes are on the crystal's structure and ground state.", "The crystal's relaxation began in space group Fmmm with 8 atoms in the primitive cell, and ended within 0.03 Å of the higher symmetry of space group I4/mmm."]}, "run_times": {"this_property": ["r²SCAN+rVV10 single point with electric field gradients, 2 runs (8 atoms): 14 s (972 k-points) and 23 s (2,025 k-points) on 16 vCPUs (AMD EPYC).", "r²SCAN+rVV10 single point (8 atoms, 432 k-points): 35 s on 4 vCPUs (AMD EPYC).", "Together these used 12 vCPU-minutes."]}}